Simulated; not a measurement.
{"formula": "C4H6N7NaO2", "space_group": "P2_1/c", "property": "orbital make-up of the electronic states", "method": {"name": "r²SCAN+rVV10, with Löwdin's projections of the states", "program": "our DFT code", "known_error": "In our tests on 61 crystals, our DFT code and VASP agreed within 0.05 eV on a centre and 1 point on a share nine times in ten, but another choice of orbitals often changes a share by 10 to 60% of itself, and typically moves a centre by 0.1 eV, or by 0.3 for an early metal's d and 0.7 for a metal's p."}, "notes": ["Our DFT code projects the states on free atoms' orbitals, made orthogonal by Löwdin's method, and our own script averages over energy, so counts and shares are approximate.", "A shell's centre is the mean energy of the middle 80% of its filled states, over all its element's atoms, and its marks are the means around their 10% and 90% points. Its count includes its share of the bonds, so a formally empty shell has one too.", "Energies are from the valence-band top, and states are counted down to −12 eV. A shell may have gaps between its marks, so its centre is a mean and needn't be a level. Weight in a distant band can pull a mark far out, and the centre too.", "The shares of the highest filled and the lowest empty state are means over any states that are degenerate with them. Those within 0.3 eV can differ, since a flatter band nearby can outweigh that state.", "The rest of the states lies in shells that aren't named, such as most elements' outer s, or in no orbital, as between the atoms. Most metals' empty p shells aren't projected on, so their neighbours' counts and shares take in part of that weight.", "The remaining notes are on the crystal's structure and ground state.", "The gap in r²SCAN+rVV10 is typically 20 to 30% too narrow, by our tests."], "caution": "Some of these results are doubtful; see the notes after them.", "values": {"filled_shells": {"C 2p": {"electrons_per_atom": 2.4, "centre_eV": -5.66, "lower_mark_eV": -10.2, "upper_mark_eV": -1.3}, "O 2p": {"electrons_per_atom": 4.9, "centre_eV": -3.43, "lower_mark_eV": -7.5, "upper_mark_eV": -1.1}, "N 2p": {"electrons_per_atom": 3.3, "centre_eV": -3.84, "lower_mark_eV": -9.7, "upper_mark_eV": -1.0}, "H 1s": {"electrons_per_atom": 0.5, "centre_eV": -6.09, "lower_mark_eV": -9.3, "upper_mark_eV": -2.4}}, "shares_within_0.3_eV_of_the_valence_band_top_percent": {"N 2p": 65, "C 2p": 31, "O 2p": 3, "the rest": 1}, "shares_within_0.3_eV_of_the_conduction_band_bottom_percent": {"N 2p": 63, "C 2p": 31, "H 1s": 1, "O 2p": 1, "the rest": 4}, "shares_of_the_highest_filled_state_percent": {"N 2p": 66, "C 2p": 30, "O 2p": 3, "the rest": 1}, "shares_of_the_lowest_empty_state_percent": {"N 2p": 62, "C 2p": 32, "O 2p": 1, "H 1s": 1, "the rest": 4}}, "structure": {"cell": {"a": 7.972, "b": 6.94, "c": 14.892, "beta": 114.51}, "sites": [["Na", "4e", 0.1019, 0.2459, 0.0211], ["C", "4e", 0.2726, 0.1119, 0.87], ["C", "4e", 0.3309, 0.6735, 0.9516], ["C", "4e", 0.3659, 0.0028, 0.7351], ["C", "4e", 0.4754, 0.7356, 0.5356], ["O", "4e", 0.1113, 0.9475, 0.1077], ["O", "4e", 0.3429, 0.1375, 0.6618], ["N", "4e", 0.074, 0.5557, 0.8543], ["N", "4e", 0.1619, 0.6301, 0.9447], ["N", "4e", 0.1846, 0.5544, 0.8092], ["N", "4e", 0.3512, 0.1991, 0.9567], ["N", "4e", 0.3477, 0.6283, 0.8686], ["N", "4e", 0.3915, 0.0951, 0.8283], ["N", "4e", 0.4458, 0.6742, 0.6121], ["H", "4e", 0.1357, 0.5369, 0.6776], ["H", "4e", 0.1328, 0.0606, 0.8349], ["H", "4e", 0.2283, 0.6045, 0.6104], ["H", "4e", 0.2429, 0.5859, 0.2145], ["H", "4e", 0.4584, 0.1389, 0.6507], ["H", "4e", 0.4874, 0.5866, 0.2509]], "relaxed_in": "r²SCAN+rVV10", "starting_structure": "a measured one from the Crystallography Open Database"}, "ground_state": {"method": "r²SCAN+rVV10", "program": "our DFT code", "energy_above_hull_meV_per_atom": 222, "magnetic_order": "none"}, "notes_on_the_results": {"notes": ["What a shell has below the lowest energy that is counted, as in the 2s bands of N, O and F, is left out, so its count can be short. That limit may run through a band here, so the marks and centres of C 2p may depend on it."]}, "run_times": {"this_property": ["Our DFT code, r²SCAN+rVV10 single point with density of states (80 atoms, 48 k-points, 224-point k-mesh for the density of states): 3.2 min on 16 vCPUs (AMD EPYC)."]}}